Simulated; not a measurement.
{"formula": "K2PdBr4", "space_group": "P4/mmm", "property": "refractive index and optical absorption", "method": {"name": "r²SCAN+rVV10 by independent particles, moved to HSE06's gap, without excitons, local fields, phonons or spin–orbit coupling", "program": "dft", "known_error": "In our tests on 54 crystals with direct gaps over 1.2 eV, it missed the refractive index measured below the gap by 3% on average, while Abbe numbers were about a quarter too high, and absorption near the edge was often only half the measured."}, "notes": ["The onsets share the error of HSE06's gap. In our tests on nine compounds of Pd, Pt or Ir without moments, none an oxide, fluoride or chloride, HSE06 missed the measured gap by 0.3 eV on average, either way.", "The remaining notes are on the crystal's structure and ground state.", "In our tests on compounds of Rh, Ir, Pd, Pt or Au with oxygen or a halogen, the gap in r²SCAN+rVV10 was typically 30 to 50% narrower than HSE06's, which may itself be too wide."], "caution": "Some of these results are doubtful; see the notes after them.", "structure": {"cell": {"a": 7.362, "c": 4.205}, "sites": [["K", "2e", 0, 0.5, 0.5], ["Pd", "1a", 0, 0, 0], ["Br", "4j", 0.2358, 0.2358, 0]], "relaxed_in": "r²SCAN+rVV10", "starting_structure": "a measured one from the Crystallography Open Database"}, "values": {"refractive_index_at_long_wavelengths": 1.83, "electronic_permittivity": 3.36, "refractive_index_at_589_nm": 1.9, "refractive_index_at_589_nm_by_polarisation": {"across c": 2.0, "along c": 1.67}, "birefringence_at_long_wavelengths": 0.268, "birefringence_at_589_nm": 0.332, "abbe_number": null, "onset_of_direct_absorption_at_1_per_μm_eV": 3.48, "onset_above_band_gap_eV": 0.99, "onset_of_direct_absorption_at_10_per_μm_eV": 3.86, "direct_absorption_at_589_nm_per_μm": 0, "efficiency_of_an_ideal_solar_cell_0.5_μm_thick_by_direct_absorption_percent": 1.6}, "ground_state": {"method": "r²SCAN+rVV10", "program": "dft", "energy_above_hull_meV_per_atom": 0, "magnetic_order": "none"}, "notes_on_the_results": {"notes": ["Every transition is moved up by 1.15 eV, which makes the least direct gap 2.52 eV, as in HSE06. The band gap in HSE06 is 2.49 eV, and without phonons nothing is absorbed between the two.", "The transition across r²SCAN+rVV10's least direct gap, at M, is forbidden or nearly so: its Kane energy 2|p|²/m is under 0.01 eV. The first transition at that point whose mean Kane energy is 1 eV or more lies 1.82 eV higher.", "Direct absorption that is under 1 per μm, but can still matter in a thick piece, begins at the least direct gap of 2.52 eV.", "Some polarisation reaches 1 per μm at 3.38 eV, and at 5.75 eV all of them do, a spread of 2.37 eV. By axis, it is first reached at 3.38 eV across c and 5.75 eV along c.", "Up to 10 eV, the mean ε₂, smoothed, has peaks of 3.2 at 4.3 eV, 3.3 at 5.3 eV and 2.1 at 6.1 eV.", "The mean index rises by 0.0582 from 656 to 486 nm, for an Abbe number of 15.5, which doesn't count, since the crystal absorbs at or near those wavelengths.", "Sunlight (AM1.5G) offers 6.4 mA/cm² above the band gap of 2.49 eV, of which a film 500 nm thick on a mirror, with no reflection at its front, absorbs 0.8. With only the radiative loss of a perfect absorber with that gap, a film's efficiency would be 1.6%.", "Spin–orbit coupling, which is left out, narrows the band gap by 0.08 eV, and may move the onsets by as much."]}, "run_times": {"this_property": ["HSE06 single point (7 atoms, 64 k-points): 17 s on 16 vCPUs (AMD EPYC).", "r²SCAN+rVV10 single point with independent-particle optics, 2 runs (7 atoms, 72 k-points): 12 s (1 k-point for the optics, 18 empty bands) and 67 s (45 empty bands) on 4 vCPUs (AMD EPYC).", "Together these used 9.8 vCPU-minutes."]}}